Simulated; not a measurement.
{"formula": "CsNa3U4Mo2O20", "space_group": "P-1", "property": "electric field gradients and quadrupole couplings", "method": {"name": "r²SCAN", "program": "dft", "known_error": "In our tests on 74 crystals, 83 quadrupole couplings of various elements lay typically 10% from the measured ones, and within 25% four times in five, though small ones can be far off."}, "notes": ["The gradients are for atoms at rest. Vzz is the tensor's principal value of largest size. A coupling is the size of eQVzz/h, for the isotope's tabulated quadrupole moment Q (Stone, IAEA, INDC(NDS)-0833, 2021). A site's number counts its element's sites in the structure's order. The gradients are calculated with harder PAW data than usual, which can change the gradients at elements other than U by about a tenth.", "Spin–orbit coupling is left out, which can move the gradients at and beside U. In our tests it moved some heavy elements' by next to nothing, and Bi's in Bi₂Se₃ by over half.", "The remaining notes are on the crystal's structure and ground state.", "Where empty 5f levels set the gap, that in r²SCAN can be far narrower than a hybrid functional's, and we haven't tested it against measurement.", "With spin–orbit coupling a gap in r²SCAN is usually too narrow, so it needn't be nearer the real one than the gap without."], "caution": "Some of these results are doubtful; see the notes after them.", "structure": {"cell": {"a": 6.509, "b": 6.915, "c": 11.394, "alpha": 84.61, "beta": 76.43, "gamma": 80.3}, "sites": [["Cs", "1a", 0, 0, 0], ["Na", "1b", 0, 0, 0.5], ["Na", "2i", 0.0559, 0.4773, 0.6663], ["U", "2i", 0.462, 0.7641, 0.2454], ["U", "2i", 0.4932, 0.258, 0.4345], ["Mo", "2i", 0.3928, 0.3214, 0.1008], ["O", "2i", 0.1249, 0.4041, 0.116], ["O", "2i", 0.1741, 0.7703, 0.3002], ["O", "2i", 0.1978, 0.3081, 0.4675], ["O", "2i", 0.2129, 0.7871, 0.6084], ["O", "2i", 0.2528, 0.2474, 0.8149], ["O", "2i", 0.4085, 0.0635, 0.1289], ["O", "2i", 0.4379, 0.6618, 0.0521], ["O", "2i", 0.4565, 0.4214, 0.6033], ["O", "2i", 0.4653, 0.9574, 0.3929], ["O", "2i", 0.4837, 0.3895, 0.2271]], "relaxed_in": "r²SCAN", "starting_structure": "a calculated one from the Materials Project"}, "values": {"sites": {"Cs": {"Vzz_1e21_V_per_m2": -12.1, "asymmetry": 0.41, "isotope": "133Cs", "quadrupole_coupling_size_MHz": 1.0, "highest_NQR_line_MHz": 0.211}, "Na1": {"Vzz_1e21_V_per_m2": -1.59, "asymmetry": 0.48, "isotope": "23Na", "quadrupole_coupling_size_MHz": 4.0, "highest_NQR_line_MHz": 2.08}, "Na2": {"Vzz_1e21_V_per_m2": -0.64, "asymmetry": 0.44, "isotope": "23Na", "quadrupole_coupling_size_MHz": 1.6, "highest_NQR_line_MHz": 0.826}, "U1": {"Vzz_1e21_V_per_m2": 79.8, "asymmetry": 0.66, "Vzz_axis": "towards a neighbouring O"}, "U2": {"Vzz_1e21_V_per_m2": 71.5, "asymmetry": 0.83, "Vzz_axis": "towards a neighbouring O"}, "Mo": {"Vzz_1e21_V_per_m2": -9.03, "asymmetry": 0.96, "isotope": "95Mo", "quadrupole_coupling_size_MHz": 4.8, "highest_NQR_line_MHz": 1.28}, "O1": {"Vzz_1e21_V_per_m2": -0.59, "asymmetry": 0.62, "isotope": "17O", "quadrupole_coupling_size_MHz": 0.368, "highest_NQR_line_MHz": 0.104}, "O2": {"Vzz_1e21_V_per_m2": 1.11, "asymmetry": 0.85, "isotope": "17O", "quadrupole_coupling_size_MHz": 0.684, "highest_NQR_line_MHz": 0.185}, "O3": {"Vzz_1e21_V_per_m2": 1.51, "asymmetry": 0.69, "isotope": "17O", "quadrupole_coupling_size_MHz": 0.932, "highest_NQR_line_MHz": 0.26}, "O4": {"Vzz_1e21_V_per_m2": 1.65, "asymmetry": 0.48, "isotope": "17O", "quadrupole_coupling_size_MHz": 1.02, "highest_NQR_line_MHz": 0.294}, "O5": {"Vzz_1e21_V_per_m2": 1.05, "asymmetry": 0.37, "isotope": "17O", "quadrupole_coupling_size_MHz": 0.649, "highest_NQR_line_MHz": 0.19}, "O6": {"Vzz_1e21_V_per_m2": -2.51, "asymmetry": 0.51, "isotope": "17O", "quadrupole_coupling_size_MHz": 1.56, "highest_NQR_line_MHz": 0.446}, "O7": {"Vzz_1e21_V_per_m2": 3.18, "asymmetry": 0.54, "isotope": "17O", "quadrupole_coupling_size_MHz": 1.97, "highest_NQR_line_MHz": 0.561}, "O8": {"Vzz_1e21_V_per_m2": -2.63, "asymmetry": 0.15, "isotope": "17O", "quadrupole_coupling_size_MHz": 1.63, "highest_NQR_line_MHz": 0.486}, "O9": {"Vzz_1e21_V_per_m2": -3.82, "asymmetry": 0.27, "isotope": "17O", "quadrupole_coupling_size_MHz": 2.37, "highest_NQR_line_MHz": 0.7}, "O10": {"Vzz_1e21_V_per_m2": 3.02, "asymmetry": 0.77, "isotope": "17O", "quadrupole_coupling_size_MHz": 1.87, "highest_NQR_line_MHz": 0.514}}}, "ground_state": {"method": "r²SCAN", "program": "dft", "energy_above_hull_meV_per_atom": 0, "magnetic_order": "none"}, "notes_on_the_results": {"notes": ["Where the asymmetry is near 1, Vzz's sign and axis say little."]}, "run_times": {"this_property": ["r²SCAN single point with electric field gradients (30 atoms, 90 k-points, 800 eV cutoff): 3.0 min on 16 vCPUs (AMD EPYC)."]}}